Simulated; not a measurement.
{"formula": "Ag2Au8Zn3", "space_group": "Cmmm", "property": "Bader charges", "method": {"name": "r²SCAN, with Bader's analysis of the density", "program": "our DFT code", "known_error": "In our tests on over 100 crystals, our DFT code's and VASP's mean charges of an element differed by 0.01 e in the median, and by about 0.3 e at most, in perchlorates, where our DFT code's match a calculation with all the electrons."}, "notes": ["Sites are numbered by element in the order of the structure's list, and are given only where an element's atoms differ by 0.05 e or more.", "A Bader charge is not an oxidation state: in a salt it's usually smaller, and in an alloy it also counts how the atoms share the space.", "Our own script averages the atoms' charges, and gives any maximum of the density on a bond between two like atoms of a non-metal or metalloid to those atoms.", "Electrons between the atoms, as in an electride, count as an atom's unless the density has a maximum there.", "The values leave out spin–orbit coupling."], "caution": "The crystal's structure or ground state is in some doubt; see the notes after the results.", "structure": {"cell": {"a": 7.189, "b": 14.621, "c": 4.471}, "sites": [["Ag", "4i", 0, 0.234, 0], ["Au", "4j", 0, 0.1188, 0.5], ["Au", "4j", 0, 0.3477, 0.5], ["Au", "8p", 0.2118, 0.397, 0], ["Zn", "2a", 0, 0, 0], ["Zn", "4h", 0.2886, 0, 0.5]], "relaxed_in": "r²SCAN", "starting_structure": "a calculated one from the Alexandria database"}, "values": {"mean_charges_e": {"Ag": 0.22, "Au": -0.31, "Zn": 0.67}, "charges_of_unlike_sites_e": {"Au1": -0.33, "Au2": -0.26, "Au3": -0.32}, "mean_basin_volumes_Å3": {"Ag": 17.5, "Au": 20.8, "Zn": 11.2}}, "ground_state": {"method": "r²SCAN", "program": "our DFT code", "energy_above_hull_meV_per_atom": 89, "magnetic_order": "none"}, "notes_on_the_results": {"notes": ["The remaining notes are on the crystal's structure and ground state.", "Started from a learned potential's guess instead, DFT relaxes the crystal into another form, with space group Cmmm and 18.57 Å³ per atom, which is 5 meV per atom lower, and which the energy above the hull doesn't count."]}, "run_times": {"this_property": ["Our DFT code, r²SCAN single point with Bader charges (13 atoms, 384 k-points): 32 s on 16 vCPUs (Intel Xeon)."]}}